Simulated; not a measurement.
{"formula": "Rb2NaI3", "space_group": "Immm", "property": "effective masses", "method": {"name": "r²SCAN+rVV10 without spin–orbit coupling or phonons, as the bare bands' conductivity masses, averaged over each edge's carriers at 300 K", "program": "The DFT code and BoltzTraP2 26.3.1", "known_error": "In our tests against HSE06 with spin–orbit coupling, r²SCAN's mean masses were 8% off for the electrons of 12 semiconductors and 13% off for the holes of nine, which were mostly too light."}, "notes": ["A carrier's mass is the harmonic mean over directions.", "The distance to the next band is the least at one k-point, among the states within 0.1 eV of the edge.", "Spin–orbit coupling on its heavy atoms can change the masses markedly.", "The remaining notes are on the crystal's structure and ground state.", "The gap of a halide in r²SCAN+rVV10 is typically 25 to 35% too narrow, by our tests.", "With spin–orbit coupling a gap in r²SCAN+rVV10 is usually too narrow, so it needn't be nearer the real one than the gap without."], "values": {"electron_mass_mₑ": 0.34, "electron_masses_by_direction_mₑ": {"along a": 0.33, "along b": 0.34, "along c": 0.34}, "electron_density_of_states_mass_mₑ": 0.33, "effective_density_of_conduction_states_at_300_K_per_cm3": 4.7e+18, "conduction_bottom_at": "Γ", "distance_to_the_next_conduction_band_eV": 1.47, "hole_mass_mₑ": 2.3, "hole_masses_by_direction_mₑ": {"along a": 1.2, "along b": 3.7, "along c": 4.5}, "hole_density_of_states_mass_mₑ": 2.5, "effective_density_of_valence_states_at_300_K_per_cm3": 1e+20, "valence_top_at": "Γ", "distance_to_the_next_valence_band_eV": 0.0}, "structure": {"cell": {"a": 4.866, "b": 7.101, "c": 15.023}, "sites": [["Rb", "4i", 0, 0, 0.3272], ["Na", "2a", 0, 0, 0], ["I", "2d", 0.5, 0, 0.5], ["I", "4j", 0.5, 0, 0.1453]], "relaxed_in": "r²SCAN+rVV10", "starting_structure": "a calculated one from the Alexandria database"}, "ground_state": {"method": "r²SCAN+rVV10", "program": "dft", "energy_above_hull_meV_per_atom": 28, "magnetic_order": "none"}, "run_times": {"this_property": ["r²SCAN+rVV10 single point with band energies, 2 runs (6 atoms, 48 k-points): 10 s (bands at 42 k-points) and 14 s (bands at 74 k-points) on 4 vCPUs (Intel Xeon).", "r²SCAN+rVV10 single point with band energies, 4 runs (6 atoms, 48 k-points): from 11 s (bands at 107 k-points) to 14 s (bands at 320 k-points) on 16 vCPUs (Intel Xeon), summing to 51 s.", "BoltzTraP2, band interpolation and Boltzmann transport (6 atoms, 6 bands, 335 irreducible k-points): 15 s on 4 vCPUs (AMD EPYC).", "Together these used 16 vCPU-minutes."]}}